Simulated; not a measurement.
{"series": "Loss of MeCp from M(MeCp)3 as a radical, in the gas", "what_changes": "the central atom, M", "about": "These values are gathered from the members' own records, and the series may have further members that aren't given here. A pair of members is compared in the methods that have both. The methods disagree on it if two put it in opposite orders, each by more than any stated margin, and it's otherwise too close to tell if one is within that margin. Signs are counted likewise. A percentage is null where the mean size is within the margin. Agreement between methods doesn't show that they're right.", "quantities": [{"quantity": "the reaction's enthalpy at 298 K, in kJ/mol", "methods_and_checks": [{"for": ["Sc(MeCp)3", "Y(MeCp)3"], "about": "Single points, in Gaussian bases, on PBE0-D3(BJ) structures, with shared vibrational and spin–orbit terms. CCSD(T) is in a triple-zeta basis, with MP2's correction to quadruple zeta. A member may never have been made. The check that follows covers only the members that are marked as within it. On 30 measured transition metals' bond enthalpies (nearly all to F, Cl or methyl, and none of them to Zr or Hf), ωB97M-V is off by a mean of 18 kJ/mol (4.8%), and passes the marks that were set beforehand."}, {"for": ["Al(MeCp)3", "Ga(MeCp)3", "In(MeCp)3"], "about": "Single points, in Gaussian bases, on PBE0-D3(BJ) structures, with shared vibrational and spin–orbit terms. CCSD(T) is in a triple-zeta basis, with MP2's correction to quadruple zeta. A member may never have been made. The check that follows covers only the members that are marked as within it. On 36 measured main-group bond enthalpies (nearly all to H, halogens or alkyls, and none of them to Ga or In), ωB97M-V is off by a mean of 10 kJ/mol (3.1%), and passes the marks that were set beforehand."}], "members": [{"member": "Sc(MeCp)3", "ωB97M-V": 291.5, "PBE0-D3(BJ)": 281.4, "r²SCAN-D4": 280.4, "ωB97M(2)": 314.3, "CCSD(T)": 313.6}, {"member": "Y(MeCp)3", "note": "The DFT code warned of Y(MeCp)2 in CCSD(T) (large singles), so that method's value is less sure.", "ωB97M-V": 397.6, "PBE0-D3(BJ)": 375.5, "r²SCAN-D4": 367.0, "ωB97M(2)": 393.2, "CCSD(T)": 397.0}, {"member": "Al(MeCp)3", "ωB97M-V": 268.0, "PBE0-D3(BJ)": 257.0, "r²SCAN-D4": 248.1, "ωB97M(2)": 269.7, "CCSD(T)": 266.6}, {"member": "Ga(MeCp)3", "ωB97M-V": 237.7, "PBE0-D3(BJ)": 235.7, "r²SCAN-D4": 224.5, "ωB97M(2)": 251.3, "CCSD(T)": 249.1}, {"member": "In(MeCp)3", "note": "In PBE0-D3(BJ), In(MeCp)2 has a rearranged form, with 1 C–In bond broken, that is about 13 kJ/mol lower. The values are for the intact form.", "ωB97M-V": 207.0, "PBE0-D3(BJ)": 193.7, "r²SCAN-D4": 178.8, "ωB97M(2)": 212.9, "CCSD(T)": 204.1}], "agreement": {"margin": 4.0, "all methods": {"on_each_member's_sign": {"agree": 5, "disagree": 0}, "on_each_pair's_order": {"agree": 10, "disagree": 0}}, "PBE0-D3(BJ) against ωB97M-V": {"on_each_member's_sign": {"agree": 5, "disagree": 0}, "on_each_pair's_order": {"agree": 10, "disagree": 0}, "mean_difference": -11.7, "mean_absolute_difference_as_percent_of_the_mean_size": 4.2, "mean_absolute_difference_in_changes_between_members_as_percent_of_their_mean_size": 10.0}, "r²SCAN-D4 against ωB97M-V": {"on_each_member's_sign": {"agree": 5, "disagree": 0}, "on_each_pair's_order": {"agree": 10, "disagree": 0}, "mean_difference": -20.6, "mean_absolute_difference_as_percent_of_the_mean_size": 7.3, "mean_absolute_difference_in_changes_between_members_as_percent_of_their_mean_size": 12.4}, "ωB97M(2) against ωB97M-V": {"on_each_member's_sign": {"agree": 5, "disagree": 0}, "on_each_pair's_order": {"agree": 10, "disagree": 0}, "mean_difference": 7.92, "mean_absolute_difference_as_percent_of_the_mean_size": 3.5, "mean_absolute_difference_in_changes_between_members_as_percent_of_their_mean_size": 15.2}, "CCSD(T) against ωB97M-V": {"on_each_member's_sign": {"agree": 5, "disagree": 0}, "on_each_pair's_order": {"agree": 10, "disagree": 0}, "mean_difference": 5.72, "mean_absolute_difference_as_percent_of_the_mean_size": 2.7, "mean_absolute_difference_in_changes_between_members_as_percent_of_their_mean_size": 14.4}}}]}